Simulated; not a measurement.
{"formula": "KPuIrO6", "space_group": "Imma", "property": "plasma frequency and Fermi velocity", "method": {"name": "r²SCAN+U (U = 1 eV on Pu)", "program": "The DFT code and BoltzTraP2 26.3.1", "known_error": "In our tests on 28 metals, its plasma frequencies missed the measured ones by 13% in the median and were mostly too high, most of all in the magnets Fe and FeSn, at 1.7 and 2.6 times the measured."}, "notes": ["BoltzTraP2 interpolated the bands from 298 irreducible k-points. The sums over the Fermi surface are at 300 K, without spin–orbit coupling. The plasma frequency is Drude's, unscreened. All electrons are taken to have one mean free path λ, which isn't calculated. Correlations that make electrons heavier are left out.", "In reality an actinide's 5f bands are much changed by spin–orbit coupling and by correlation, which are left out, so these figures are only a rough guide wherever those bands reach the Fermi level.", "These figures depend on the U, and this method can leave a real Mott insulator metallic.", "These are the figures of the magnetic order that is given, and can change much with that order.", "The remaining notes are on the crystal's structure and ground state.", "The magnetic orders were compared without spin–orbit coupling, which is strong on Ir, and can change which is lowest.", "r²SCAN+U can choose the wrong magnetic order, or give one to a crystal that really has none."], "caution": "The crystal's structure or ground state is in some doubt; see the notes after the results.", "structure": {"cell": {"a": 7.194, "b": 7.816, "c": 10.484}, "sites": [["K", "4e", 0, 0.25, 0.5768], ["Pu", "4a", 0, 0, 0], ["Ir", "4c", 0.25, 0.25, 0.25], ["O", "4e", 0, 0.25, 0.3039], ["O", "4e", 0, 0.25, 0.9269], ["O", "16j", 0.2082, 0.0733, 0.1229]], "relaxed_in": "r²SCAN+U (U = 1 eV on Pu)", "starting_structure": "a calculated one from the Alexandria database"}, "values": {"plasma_frequency_eV": 1.51, "rms_fermi_velocity_1e5_m_per_s": 2.77, "resistivity_times_mean_free_path_1e-16_ohm_m2": 67.0, "lowest_plasma_frequency_eV": 0.89, "highest_plasma_frequency_eV": 2.28, "resistivity_times_mean_free_path_along_best_axis_1e-16_ohm_m2": 34.3, "resistivity_times_mean_free_path_along_worst_axis_1e-16_ohm_m2": 131, "spin_polarisation_of_current_percent": -21}, "ground_state": {"method": "r²SCAN+U", "program": "dft", "energy_above_hull_meV_per_atom": 129, "magnetic_order": "ferrimagnetic"}, "notes_on_the_results": {"notes": ["The plasma frequency is 2.28 eV along a, 0.91 along c and 0.89 along b, with a root mean square of 1.51.", "The resistivity times λ is 34.3 × 10⁻¹⁶ Ω m² along a, 125 along b and 131 along c, with a harmonic mean of 67.0.", "The mean plasma frequency is 0.95 eV for the majority spin and 1.17 eV for the minority spin, which add in squares. In these sums the two spins have 0.14 and 0.04 states per eV and atom, with root-mean-square velocities of 1.99 and 4.41 × 10⁵ m/s. With one relaxation time, the current's spin polarisation is 21%, in favour of the minority spin.", "The remaining notes are on the crystal's structure and ground state.", "The ground state's moments on plutonium are the spins alone, without the orbital moments that spin–orbit coupling brings. The real moments on plutonium, and their order, may be quite different, or they may vanish.", "The crystal comes out as a metal with its U, which suits insulators: a U favours moments, and an order of charges or orbitals that would open a gap can be missed."]}, "run_times": {"this_property": ["r²SCAN+U single point with band energies, 5 runs (18 atoms, 7×7×7 k-mesh, spin-polarised): from 1.9 min (bands at 54 k-points) to 4.3 min (bands at 320 k-points) on 16 vCPUs (Intel Xeon), summing to 15 min.", "BoltzTraP2, band interpolation and Boltzmann transport, 3 runs (18 atoms): from 4 s (10 bands, 54 irreducible k-points) to 6 s (10 bands, 125 irreducible k-points) on 4 vCPUs (AMD EPYC), summing to 15 s.", "Together these used 4.1 vCPU-hours."]}}